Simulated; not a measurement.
{"formula": "BeP2N4", "space_group": "R-3", "property": "orbital make-up of the electronic states", "method": {"name": "r²SCAN, with Löwdin's projections of the states", "program": "our DFT code", "known_error": "In our tests on 61 crystals, our DFT code and VASP agreed within 0.05 eV on a centre and 1 point on a share nine times in ten, but another choice of orbitals often changes a share by 10 to 60% of itself, and typically moves a centre by 0.1 eV, or by 0.3 for an early metal's d and 0.7 for a metal's p."}, "notes": ["Our DFT code projects the states on free atoms' orbitals, made orthogonal by Löwdin's method, and our own script averages over energy, so counts and shares are approximate.", "A shell's centre is the mean energy of the middle 80% of its filled states, over all its element's atoms, and its marks are the means around their 10% and 90% points. Its count includes its share of the bonds, so a formally empty shell has one too.", "Energies are from the valence-band top, and states are counted down to −12 eV. A shell may have gaps between its marks, so its centre is a mean and needn't be a level. Weight in a distant band can pull a mark far out, and the centre too.", "The shares of the highest filled and the lowest empty state are means over any states that are degenerate with them. Those within 0.3 eV can differ, since a flatter band nearby can outweigh that state.", "The remaining notes are on the crystal's structure and ground state.", "The gap in r²SCAN is typically 20 to 30% too narrow, by our tests."], "caution": "Some of these results are doubtful; see the notes after them.", "structure": {"cell": {"a": 12.703, "c": 8.348}, "sites": [["Be", "18f", 0.018, 0.2116, 0.2498], ["P", "18f", 0.0133, 0.2094, 0.9172], ["P", "18f", 0.0184, 0.2127, 0.5828], ["N", "18f", 0.0009, 0.6631, 0.7507], ["N", "18f", 0.0803, 0.2042, 0.7515], ["N", "18f", 0.0893, 0.2114, 0.0748], ["N", "18f", 0.0943, 0.2125, 0.4253]], "relaxed_in": "r²SCAN", "starting_structure": "a calculated one from the Materials Project"}, "values": {"filled_shells": {"P 3p": {"electrons_per_atom": 1.4, "centre_eV": -7.23, "lower_mark_eV": -10.1, "upper_mark_eV": -3.5}, "N 2p": {"electrons_per_atom": 4.3, "centre_eV": -4.26, "lower_mark_eV": -8.9, "upper_mark_eV": -1.0}}, "shares_within_0.3_eV_of_the_valence_band_top_percent": {"N 2p": 94, "P 3p": 2, "the rest": 3}, "shares_within_0.3_eV_of_the_conduction_band_bottom_percent": {"P 3p": 38, "N 2p": 11, "the rest": 51}, "shares_of_the_highest_filled_state_percent": {"N 2p": 96, "P 3p": 2, "the rest": 2}, "shares_of_the_lowest_empty_state_percent": {"P 3p": 44, "N 2p": 11, "the rest": 45}}, "ground_state": {"method": "r²SCAN", "program": "our DFT code", "energy_above_hull_meV_per_atom": 0, "magnetic_order": "none"}, "notes_on_the_results": {"notes": ["What a shell has below the lowest energy that is counted, as in the 2s bands of N, O and F, is left out, so its count can be short. That limit may run through a band here, so the marks and centres of P 3p may depend on it.", "The rest of the states lies in shells that aren't named, such as most elements' outer s, or in no orbital, as between the atoms. At the conduction-band bottom it is so large that the named shells are a poor description."]}, "run_times": {"this_property": ["Our DFT code, r²SCAN single point with density of states (42 atoms, 4×4×4 k-mesh, 9×9×9 k-mesh for the density of states): 49 s on 16 vCPUs (AMD EPYC)."]}}